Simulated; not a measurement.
{"formula": "Mn2Ti3Sb(PO4)6", "space_group": "R3", "property": "Mössbauer parameters", "of": {"nucleus": "121Sb"}, "method": {"name": "r²SCAN", "program": "dft", "known_error": "In our tests its isomer shifts missed 16 measured ones by 0.5 mm/s on average, and its quadrupole couplings missed 83 measured ones of various elements, three of them Sb's, by 10% in the median."}, "notes": ["The parameters are for atoms at rest. Velocities are for the γ ray of 37.13 keV. They are calculated without the U, on the structure and in the magnetic order that r²SCAN+U gave. The coupling is eQVzz, for the ground level's tabulated quadrupole moment Q of −543 mb (Stone, IAEA, INDC(NDS)-0833, 2021).", "The hyperfine field rests on the calculated magnetic order, leaves out its orbital and dipolar parts, and isn't given as a value. At Sb in Pd₂MnSb it was 15% too large (Phys. Rev. C 13, OSTI 7362589).", "The isomer shift is against InSb, from the density at the nucleus by a straight line that is fitted to the measured shifts of 16 sites. In our tests that line put InSb itself at +0.47 mm/s, and not at zero. How well it ranks similar crystals hasn't been tested.", "Spin–orbit coupling is left out, which can move the gradients at and beside Sb. In our tests it moved some heavy elements' by next to nothing, and Bi's in Bi₂Se₃ by over half.", "The gradients are those of the magnetic state, whose order, uneven filling of the orbitals or slight distortion can give a site a gradient or an asymmetry that the structure's symmetry forbids.", "The remaining notes are on the crystal's structure and ground state.", "In our tests on oxides, the gap in r²SCAN with a U missed measured ones by 0.5 eV on average, and was about as often too wide as too narrow.", "r²SCAN+U can choose the wrong magnetic order, or give one to a crystal that really has none."], "caution": "The crystal's structure or ground state is in some doubt; see the notes after the results.", "values": {"sites": {"Sb": {"isomer_shift_mm_per_s": -10.15, "quadrupole_coupling_mm_per_s": 1.65, "Vzz_1e21_V_per_m2": -3.77, "asymmetry": 0, "Vzz_axis": "along c", "contact_hyperfine_field_T": null}}}, "structure": {"cell": {"a": 8.733, "c": 20.617}, "sites": [["Mn", "3a", 0, 0, 0.0018], ["Mn", "3a", 0, 0, 0.503], ["Ti", "3a", 0, 0, 0.1448], ["Ti", "3a", 0, 0, 0.3512], ["Ti", "3a", 0, 0, 0.6561], ["Sb", "3a", 0, 0, 0.849], ["P", "9b", -0.0055, 0.3094, 0.756], ["P", "9b", 0.0061, 0.7043, 0.2499], ["O", "9b", -0.0181, 0.1737, 0.7042], ["O", "9b", -0.0097, 0.1616, 0.4167], ["O", "9b", 0.0198, 0.8312, 0.925], ["O", "9b", 0.0123, 0.8183, 0.3076], ["O", "9b", 0.09, 0.4058, 0.4911], ["O", "9b", 0.118, 0.6543, 0.8537], ["O", "9b", 0.1679, 0.4814, 0.7424], ["O", "9b", 0.1681, 0.6768, 0.2529]], "relaxed_in": "r²SCAN+U (U = 1.7 eV on Mn and 1.4 eV on Ti)", "starting_structure": "a calculated one from the Materials Project"}, "ground_state": {"method": "r²SCAN+U", "program": "dft", "energy_above_hull_meV_per_atom": 46, "magnetic_order": "ferrimagnetic", "kind_of_order_is_decided_in_this_method": false}, "notes_on_the_results": {"notes": ["At Sb the calculation gives a contact hyperfine field of −1.0 T, counted as positive along the crystal's net spin moment.", "By Löwdin's projections, Sb's valence shell holds 1.87 s and 1.57 p electrons, of which the p orbital along the axis of Vzz holds 0.56 electrons, and the two across it 0.50 each on average. These counts move charge from anions to cations, so they compare only between sites with like neighbours, and to about 0.03 electron. In our tests an imbalance of under 0.2 electron followed the gradient poorly. In a few test crystals an s electron was worth about −19 mm/s of shift, and a p electron +1.", "The remaining notes are on the crystal's structure and ground state.", "The crystal's relaxation moved far from the starting structure.", "The magnetic order is undecided, since the lowest states are too close to rank with confidence.", "The electrons with a U may settle in several states, and this is the lowest that a search found in this cell."]}, "run_times": {"this_property": ["r²SCAN single point, 3 runs (36 atoms, spin-polarised): from 31 s (3×3×3 k-mesh) to 79 s (98 k-points) on 16 vCPUs (AMD EPYC), summing to 3.1 min.", "r²SCAN single point with electric field gradients (36 atoms, 98 k-points, spin-polarised): 78 s on 16 vCPUs (AMD EPYC).", "Together these used 71 vCPU-minutes."]}}